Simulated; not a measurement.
{"formula": "CdBr2", "space_group": "R-3m", "property": "electric field gradients and quadrupole couplings", "method": {"name": "r²SCAN+rVV10", "program": "dft", "known_error": "In our tests on 74 crystals, 83 quadrupole couplings of various elements lay typically 10% from the measured ones, and within 25% four times in five, though small ones can be far off."}, "notes": ["The gradients are for atoms at rest. Vzz is the tensor's principal value of largest size. A coupling is the size of eQVzz/h, for the isotope's tabulated quadrupole moment Q (Stone, IAEA, INDC(NDS)-0833, 2021). A site's number counts its element's sites in the structure's order.", "The remaining notes are on the crystal's structure and ground state.", "The gap of a halide in r²SCAN+rVV10 is typically 25 to 35% too narrow, by our tests."], "values": {"sites": {"Cd1": {"Vzz_1e21_V_per_m2": 0.76, "asymmetry": 0.0}, "Cd2": {"Vzz_1e21_V_per_m2": 0.73, "asymmetry": 0.0}, "Br1": {"Vzz_1e21_V_per_m2": -4.07, "asymmetry": 0.0, "Vzz_axis": "along c", "isotope": "79Br", "quadrupole_coupling_size_MHz": 30.4, "highest_NQR_line_MHz": 15.2}, "Br2": {"Vzz_1e21_V_per_m2": -4.18, "asymmetry": 0.0, "Vzz_axis": "along c", "isotope": "79Br", "quadrupole_coupling_size_MHz": 31.2, "highest_NQR_line_MHz": 15.6}}}, "structure": {"cell": {"a": 3.98, "c": 37.706}, "sites": [["Cd", "3a", 0, 0, 0], ["Cd", "3b", 0, 0, 0.5], ["Br", "6c", 0, 0, 0.1251], ["Br", "6c", 0, 0, 0.2918]], "relaxed_in": "r²SCAN+rVV10", "starting_structure": "a calculated one from the Open Quantum Materials Database"}, "ground_state": {"method": "r²SCAN+rVV10", "program": "dft", "energy_above_hull_meV_per_atom": 0, "magnetic_order": "none"}, "notes_on_the_results": {"notes": ["By Löwdin's projections, Br1's p orbital along the axis of Vzz holds 1.89 electrons, and the two across it 1.86 each on average; Br2's p orbital along the axis of Vzz holds 1.88 electrons, and the two across it 1.86 each on average. These counts move charge from anions to cations, so they compare only between sites with like neighbours, and to about 0.03 electron. In our tests an imbalance of under 0.2 electron followed the gradient poorly."]}, "run_times": {"this_property": ["r²SCAN+rVV10 single point with electric field gradients (6 atoms, 256 k-points): 11 s on 4 vCPUs (AMD EPYC).", "r²SCAN+rVV10 single point (6 atoms, 256 k-points): 13 s on 4 vCPUs (AMD EPYC).", "Together these used 96 vCPU-seconds."]}}